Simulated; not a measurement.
{"formula": "NbPtSi", "space_group": "Pnma", "property": "Bader charges", "method": {"name": "r²SCAN, with Bader's analysis of the density", "program": "our DFT code", "known_error": "In our tests on over 100 crystals, our DFT code's and VASP's mean charges of an element differed by 0.01 e in the median, and by about 0.3 e at most, in perchlorates, where our DFT code's match a calculation with all the electrons."}, "notes": ["A Bader charge is not an oxidation state: in a salt it's usually smaller, and in an alloy it also counts how the atoms share the space.", "Our own script averages the atoms' charges, and gives any maximum of the density on a bond between two like atoms of a non-metal or metalloid to those atoms.", "Electrons between the atoms, as in an electride, count as an atom's unless the density has a maximum there.", "The values leave out spin–orbit coupling."], "values": {"mean_charges_e": {"Nb": 1.21, "Pt": -1.58, "Si": 0.37}, "mean_basin_volumes_Å3": {"Nb": 13.9, "Pt": 20.0, "Si": 11.7}}, "structure": {"cell": {"a": 6.465, "b": 3.819, "c": 7.383}, "sites": [["Nb", "4c", 0.0267, 0.25, 0.1639], ["Pt", "4c", 0.1514, 0.25, 0.5656], ["Si", "4c", 0.27, 0.25, 0.8737]], "relaxed_in": "r²SCAN", "starting_structure": "a measured one from the Crystallography Open Database"}, "ground_state": {"method": "r²SCAN", "program": "our DFT code", "energy_above_hull_meV_per_atom": 0, "magnetic_order": "none"}, "run_times": {"this_property": ["Our DFT code, r²SCAN single point with Bader charges (12 atoms, 500 k-points): 11 s on 16 vCPUs (AMD EPYC)."]}}